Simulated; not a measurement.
{"formula": "HfFeAs", "space_group": "P4/nmm", "property": "orbital make-up of the electronic states", "method": {"name": "r²SCAN, with Löwdin's projections of the states", "program": "our DFT code", "known_error": "In our tests on 61 crystals, our DFT code and VASP agreed within 0.05 eV on a centre and 1 point on a share nine times in ten, but another choice of orbitals often changes a share by 10 to 60% of itself, and typically moves a centre by 0.1 eV, or by 0.3 for an early metal's d and 0.7 for a metal's p."}, "notes": ["Our DFT code projects the states on free atoms' orbitals, made orthogonal by Löwdin's method, and our own script averages over energy, so counts and shares are approximate.", "A shell's centre is the mean energy of the middle 80% of its filled states, over all its element's atoms, and its marks are the means around their 10% and 90% points. Its count includes its share of the bonds, so a formally empty shell has one too.", "Energies are from the Fermi level, and states are counted down to −12 eV, or −17 for Hf 5d, As 4s and As 4p. A shell may have gaps between its marks, so its centre is a mean and needn't be a level. Weight in a distant band can pull a mark far out, and the centre too.", "Densities of states are of both spins, and are converged to about 5%, except beside narrow peaks and in dips. Those at the Fermi level are averaged over about 0.1 eV, so beside a steep edge they take in its tail.", "The rest of the states lies in shells that aren't named, such as most elements' outer s, or in no orbital, as between the atoms. Most metals' empty p shells aren't projected on, so their neighbours' counts and shares take in part of that weight.", "These states are calculated without spin–orbit coupling, which would split Hf 5d.", "The remaining notes are on the crystal's structure and ground state.", "r²SCAN puts the magnetic metals Cr, Fe and Co too low in energy beside many of their compounds, so one that has been made can seem unstable, most of all where that element is among its competing phases.", "In square sheets of Fe in tetrahedra, r²SCAN gives moments that are too large, and often a gap. Real crystals with such sheets are mostly metals, with smaller moments or, as in FeSe and LiFeAs, no magnetic order.", "r²SCAN can give a metal moments that are too large, or that the real one lacks, and can choose the wrong order."], "structure": {"origin_choice": 2, "cell": {"a": 3.68, "c": 6.962}, "sites": [["Hf", "2c", 0.25, 0.25, 0.3583], ["Fe", "2a", 0.75, 0.25, 0], ["As", "2c", 0.25, 0.25, 0.7537]], "relaxed_in": "r²SCAN", "starting_structure": "a calculated one from the Alexandria database"}, "values": {"filled_shells": {"Hf 5d": {"electrons_per_atom": 3.3, "centre_eV": -3.12, "lower_mark_eV": -8.5, "upper_mark_eV": -0.7}, "Fe 3d": {"electrons_per_atom": 6.8, "centre_eV": -3.06, "lower_mark_eV": -5.2, "upper_mark_eV": -1.1}, "As 4s": {"electrons_per_atom": 1.5, "centre_eV": -12.97, "lower_mark_eV": -13.7, "upper_mark_eV": -10.0}, "As 4p": {"electrons_per_atom": 3.8, "centre_eV": -5.16, "lower_mark_eV": -7.1, "upper_mark_eV": -2.5}}, "states_at_the_fermi_level_per_eV_per_atom": 0.31, "mean_states_per_eV_per_atom_in_ranges_from_the_fermi_level": {"−1.5 to 0 eV": 0.5, "−0.3 to 0 eV": 0.29, "0 to 0.3 eV": 0.35, "0 to 1.5 eV": 0.76}, "shares_at_the_fermi_level_percent": {"Hf 5d": 47, "Fe 3d": 40, "As 4p": 5, "As 4s": 1, "the rest": 7}, "states_at_the_fermi_level_per_eV_per_atom_of_its_element": {"Hf 5d": 0.44, "Fe 3d": 0.37, "As 4s": 0.008, "As 4p": 0.048}}, "ground_state": {"method": "r²SCAN", "program": "our DFT code", "energy_above_hull_meV_per_atom": 86, "magnetic_order": "antiferromagnetic"}, "notes_on_the_results": {"notes": ["Within 1.5 eV of the Fermi level the density of states, per eV and atom and averaged over about 0.1 eV, is highest (1.15) at +1.10 eV. Within 1.5 eV of the Fermi level it is lowest (0.28) at −0.15 eV."]}, "run_times": {"this_property": ["Our DFT code, r²SCAN single point with density of states (12 atoms, 300 k-points, 1,620-point k-mesh for the density of states, spin-polarised): 38 s on 16 vCPUs (Intel Xeon)."]}}